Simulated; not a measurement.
{"formula": "TiMo3B4", "space_group": "Amm2", "property": "orbital make-up of the electronic states", "method": {"name": "r²SCAN, with Löwdin's projections of the states", "program": "our DFT code", "known_error": "In our tests on 61 crystals, our DFT code and VASP agreed within 0.05 eV on a centre and 1 point on a share nine times in ten, but another choice of orbitals often changes a share by 10 to 60% of itself, and typically moves a centre by 0.1 eV, or by 0.3 for an early metal's d and 0.7 for a metal's p."}, "notes": ["Our DFT code projects the states on free atoms' orbitals, made orthogonal by Löwdin's method, and our own script averages over energy, so counts and shares are approximate.", "A shell's centre is the mean energy of the middle 80% of its filled states, over all its element's atoms, and its marks are the means around their 10% and 90% points. Its count includes its share of the bonds, so a formally empty shell has one too.", "Energies are from the Fermi level, and states are counted down to −17 eV. A shell may have gaps between its marks, so its centre is a mean and needn't be a level. Weight in a distant band can pull a mark far out, and the centre too.", "Densities of states are of both spins, and are converged to about 5%, except beside narrow peaks and in dips. Those at the Fermi level are averaged over about 0.1 eV, so beside a steep edge they take in its tail.", "The rest of the states lies in shells that aren't named, such as most elements' outer s, or in no orbital, as between the atoms. Most metals' empty p shells aren't projected on, so their neighbours' counts and shares take in part of that weight."], "structure": {"cell": {"a": 6.154, "b": 3.161, "c": 8.44}, "sites": [["Ti", "2a", 0, 0, 0], ["Mo", "2b", 0.5, 0, 0.004], ["Mo", "4c", 0.25, 0, 0.2939], ["B", "2a", 0, 0, 0.7051], ["B", "2b", 0.5, 0, 0.7092], ["B", "4c", 0.2474, 0, 0.5875]], "relaxed_in": "r²SCAN", "starting_structure": "a calculated one, made by putting other elements into a structure from the Materials Project or the Crystallography Open Database and relaxing it with the learned potential PET-OMat"}, "values": {"filled_shells": {"Ti 3d": {"electrons_per_atom": 2.9, "centre_eV": -2.76, "lower_mark_eV": -6.6, "upper_mark_eV": -0.6}, "Mo 4d": {"electrons_per_atom": 5.1, "centre_eV": -3.62, "lower_mark_eV": -7.4, "upper_mark_eV": -0.9}, "B 2p": {"electrons_per_atom": 2.5, "centre_eV": -5.02, "lower_mark_eV": -9.2, "upper_mark_eV": -2.4}}, "states_at_the_fermi_level_per_eV_per_atom": 0.45, "mean_states_per_eV_per_atom_in_ranges_from_the_fermi_level": {"−1.5 to 0 eV": 0.28, "−0.3 to 0 eV": 0.39, "0 to 0.3 eV": 0.42, "0 to 1.5 eV": 0.44}, "shares_at_the_fermi_level_percent": {"Mo 4d": 69, "Ti 3d": 17, "B 2p": 11, "the rest": 3}, "states_at_the_fermi_level_per_eV_per_atom_of_its_element": {"Ti 3d": 0.63, "Mo 4d": 0.83, "B 2p": 0.1}}, "ground_state": {"method": "r²SCAN", "program": "our DFT code", "energy_above_hull_meV_per_atom": 5, "magnetic_order": "none"}, "notes_on_the_results": {"notes": ["Within 1.5 eV of the Fermi level the density of states, per eV and atom and averaged over about 0.1 eV, is highest (0.61) at the upper end of that range. Within 1.5 eV of the Fermi level it is lowest (0.13) at −0.90 eV."]}, "run_times": {"this_property": ["Our DFT code, r²SCAN single point with density of states (8 atoms, 864 k-points, 5,324-point k-mesh for the density of states): 31 s on 16 vCPUs (AMD EPYC)."]}}